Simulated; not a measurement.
{"formula": "SrMg2Ag2In", "space_group": "P-3m1", "property": "relaxed structure and formation energy", "method": {"name": "r²SCAN", "program": "dft", "known_error": "On alloys and other crystals with few anions or none in our tests, it missed measured formation enthalpies by 0.05 eV per atom and volumes by 1.5% on average. Its competing phases and elements may have used any of our builds. Put on one zero, their energies agreed within 0.13 meV per atom in nine of ten, but about one magnetic run in fifty ended in another state."}, "notes": ["A learned potential took the relaxation's first steps, and DFT finished it. No distortion of lower symmetry was looked for, except any that an order of spins or orbitals brings, so the crystal may be unstable against one.", "The hull is built from a list of measured and predicted phases of these elements, in the same method. Most of those were relaxed by a learned potential and then loosely by DFT, which in a few left the potential's cell as it was.", "In our tests the cohesive energies of 22 transition metals missed by 0.4 eV per atom on average, and a compound carries its elements' errors in proportion.", "The states at the Fermi level are averaged over about 0.1 eV.", "Our list of phases has no other structure of this formula, so none was compared."], "structure": {"cell": {"a": 4.807, "c": 7.246}, "sites": [["Sr", "1a", 0, 0, 0], ["Mg", "2d", "1/3", "2/3", 0.3258], ["Ag", "2d", "1/3", "2/3", 0.7214], ["In", "1b", 0, 0, 0.5]], "relaxed_in": "r²SCAN", "before_relaxation": {"source": "a calculated one from the Alexandria database", "space_group": "P-3m1", "cell": {"a": 4.851, "c": 7.258}, "sites": [["Sr", "1a", 0, 0, 0], ["Mg", "2d", "1/3", "2/3", 0.3181], ["Ag", "2d", "1/3", "2/3", 0.725], ["In", "1b", 0, 0, 0.5]]}}, "values": {"formation_energy_eV_per_atom": -0.211, "energy_above_hull_meV_per_atom": 118, "cohesive_energy_eV_per_atom": 2.44, "band_gap_eV": 0.0, "states_at_fermi_level_per_eV_per_atom": 0.41, "unenhanced_sommerfeld_coefficient_mJ_per_K2_per_mol_of_atoms": 0.98, "density_g_per_cm3": 5.35, "volume_Å3_per_atom": 24.17, "magnetic_order": "none", "dimensions_of_bonding": 3, "is_polar": false, "nearest_neighbours_Å": {"Mg–Ag": 2.8, "Mg–In": 3.05, "Sr–Ag": 3.43}, "neighbours": {"Sr": "6 Ag at 3.43 Å, 2 In at 3.62 Å and 6 Mg at 3.64 Å", "Mg": "4 Ag (3 at 2.80 and 1 at 2.87 Å), 3 In at 3.05 Å and 3 Sr at 3.64 Å", "Ag": "4 Mg (3 at 2.80 and 1 at 2.87 Å), 3 In at 3.21 Å and 3 Sr at 3.43 Å", "In": "6 Mg at 3.05 Å, 6 Ag at 3.21 Å and 2 Sr at 3.62 Å"}, "shortest_distances_of_other_pairs_Å": {"Mg–Mg": 3.75}, "lowest_mixture_of_other_formulas": [{"formula": "MgAg", "space_group": "Pm-3m", "share_of_atoms": 0.667, "formation_energy_eV_per_atom": -0.211, "structure_is_from": "the Materials Project"}, {"formula": "SrIn", "space_group": "Fdd2", "share_of_atoms": 0.333, "formation_energy_eV_per_atom": -0.564, "structure_is_from": "the Materials Project"}], "energy_above_that_mixture_meV_per_atom": 118}, "notes_on_the_results": {"notes": ["The formation energy is relative to fcc Sr (ferromagnetic in r²SCAN, unlike the real metal; the moments lower that metal by about 8 meV per Sr atom), hcp Mg, fcc Ag and tetragonal In.", "No lower state came from starting with parallel spins."]}, "run_times": {"relaxation_and_ground_state": ["The learned potential PET-MAD, first guess at the structure, which DFT may not use (6 atoms): 14 s on 4 vCPUs (Intel Xeon).", "r²SCAN single point, 5 runs (6 atoms): from 13 s (288 k-points, light settings) to 26 s (288 k-points, spin-polarised, light settings) on 4 vCPUs (Intel Xeon), summing to 1.7 min.", "r²SCAN relaxation (6 atoms, 288 k-points, 5 steps): 26 s on 4 vCPUs (Intel Xeon).", "r²SCAN single point with band energies (6 atoms, 384 k-points, bands at 190 k-points): 21 s on 4 vCPUs (Intel Xeon).", "Together these used 11 vCPU-minutes."]}}